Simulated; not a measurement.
{"formula": "CaHf2Pd9", "space_group": "P4/mmm", "property": "plasma frequency and Fermi velocity", "method": {"name": "r²SCAN", "program": "The DFT code and BoltzTraP2 26.3.1", "known_error": "In our tests on 28 metals, its plasma frequencies missed the measured ones by 13% in the median and were mostly too high, most of all in the magnets Fe and FeSn, at 1.7 and 2.6 times the measured."}, "notes": ["BoltzTraP2 interpolated the bands from 270 irreducible k-points. The sums over the Fermi surface are at 300 K, without spin–orbit coupling. The plasma frequency is Drude's, unscreened. All electrons are taken to have one mean free path λ, which isn't calculated. Correlations that make electrons heavier are left out."], "values": {"plasma_frequency_eV": 3.5, "rms_fermi_velocity_1e5_m_per_s": 5.74, "resistivity_times_mean_free_path_1e-16_ohm_m2": 24.7, "lowest_plasma_frequency_eV": 3.47, "highest_plasma_frequency_eV": 3.51, "resistivity_times_mean_free_path_along_best_axis_1e-16_ohm_m2": 23.1, "resistivity_times_mean_free_path_along_worst_axis_1e-16_ohm_m2": 28.4}, "structure": {"cell": {"a": 4.011, "c": 12.09}, "sites": [["Ca", "1a", 0, 0, 0], ["Hf", "2g", 0, 0, 0.3328], ["Pd", "1c", 0.5, 0.5, 0], ["Pd", "2e", 0, 0.5, 0.5], ["Pd", "2h", 0.5, 0.5, 0.3387], ["Pd", "4i", 0, 0.5, 0.1779]], "relaxed_in": "r²SCAN", "starting_structure": "a calculated one from the Alexandria database"}, "ground_state": {"method": "r²SCAN", "program": "dft", "energy_above_hull_meV_per_atom": 1, "magnetic_order": "none"}, "notes_on_the_results": {"notes": ["The plasma frequency is 3.51 eV in the ab plane and 3.47 along c, with a root mean square of 3.50. On their own k-mesh, these sums have 0.23 states per eV and atom at the Fermi level.", "The resistivity times λ is 23.1 × 10⁻¹⁶ Ω m² in the ab plane and 28.4 along c, with a harmonic mean of 24.7."]}, "run_times": {"this_property": ["r²SCAN single point with band energies (12 atoms, 256 k-points, bands at 50 k-points): 24 s on 4 vCPUs (AMD EPYC).", "r²SCAN single point with band energies, 4 runs (12 atoms, 256 k-points): from 12 s (bands at 115 k-points) to 28 s (bands at 320 k-points) on 16 vCPUs (AMD EPYC), summing to 87 s.", "BoltzTraP2, band interpolation and Boltzmann transport, 3 runs (12 atoms): from 8 s (7 bands, 50 irreducible k-points) to 14 s (8 bands, 115 irreducible k-points) on 4 vCPUs (Intel Xeon), summing to 31 s.", "Together these used 27 vCPU-minutes."]}}